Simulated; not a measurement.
{"formula": "MgTeO3", "space_group": "Pnma", "property": "spin–orbit splittings at the band edges", "method": {"name": "r²SCAN with spin–orbit coupling", "program": "dft", "known_error": "In our tests on 11 semiconductors with no atom heavier than tellurium, r²SCAN's split-off energies were typically 5% under the measured ones (in Carrier and Wei, arXiv:cond-mat/0403409), while its gaps are usually too narrow, and its spin splittings have had only one test against measurement (Sakano et al., arXiv:1205.3005)."}, "notes": ["The bands, and so the gap, were made self-consistent with spin–orbit coupling, with no atom moved.", "The crystal has an inversion, which with time reversal keeps every level twofold, so no band's spins are split.", "Coordinates of k are in the reciprocal axes of the conventional cell.", "The remaining notes are on the crystal's structure and ground state.", "The gap in r²SCAN is typically 20 to 30% too narrow, by our tests."], "values": {"r²SCAN_gap_without_the_coupling_eV": 3.84, "r²SCAN_gap_with_the_coupling_eV": 3.81, "valence_top_at": "near k = (0, 0, 0.4)", "conduction_bottom_at": "near k = (0, 0.5, 0.48)", "valence_spin_splitting_meV": 0, "valence_spin_splitting_coefficient_α_eV_Å": 0, "conduction_spin_splitting_meV": 0, "conduction_spin_splitting_coefficient_α_eV_Å": 0}, "structure": {"cell": {"a": 5.892, "b": 7.998, "c": 5.805}, "sites": [["Mg", "4a", 0, 0, 0], ["Te", "4c", 0.1266, 0.25, 0.4505], ["O", "4c", 0.4234, 0.25, 0.5778], ["O", "8d", 0.2165, 0.0653, 0.2685]], "relaxed_in": "r²SCAN", "starting_structure": "a calculated one from the Alexandria database"}, "ground_state": {"method": "r²SCAN", "program": "dft", "energy_above_hull_meV_per_atom": 64, "magnetic_order": "none"}, "notes_on_the_results": {"notes": ["Without the coupling, neither edge is a threefold level that lies clear of the other bands, so no split-off energy is given."]}, "run_times": {"this_property": ["r²SCAN+SOC single point with band energies (20 atoms, 36 k-points, with a search for the band edges over many further k-points): 13 s on 16 vCPUs (AMD EPYC)."]}}